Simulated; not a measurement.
{"formula": "Sr2GeO4", "space_group": "P2_1/c", "property": "point defect", "of": {"defect": "As on Ge's site"}, "method": {"name": "r²SCAN supercell at one k-point, searched from several starting structures in PBEsol, relaxed in VASP, given its energies by single points in our DFT code, corrected for its size, and set against HSE06's band edges, with VASP's changes of energy in a larger supercell of 252 atoms", "program": "VASP 6.6.1 for the supercells' structures, with our DFT code for their energies, our DFT code for the band edges and the permittivity, and pydefect 0.10.1 for the correction", "known_error": "Twenty donors' levels were 0.15 eV from measured ones on average, but the seven deeper than 0.1 eV were 0.4 off and the worst 1.4; formation energies were 0.5 eV off for Schottky and Frenkel pairs, nearly all in halides, and a like calculation of neutral oxygen vacancies was 0.8 eV off; those tests had no larger supercell. All those tests but the oxygen vacancies' had VASP's energies for the supercells, and not our DFT code's. The cells weren't relaxed again in our DFT code, which would usually change the energies only slightly. A capture's relaxation and emission peak are more sensitive to that."}, "notes": ["Charges from +1 to −1 were calculated, in a supercell of 112 atoms whose images lie 12.3 Å apart. There, at one mean-value k-point, away from Γ, VASP relaxed 17 defect structures with PBEsol, and then, with r²SCAN, the best at each charge that the defect held. A relaxation stops, often at its first step in the second functional, once it is predicted to gain under 4 meV more in the first or 8 meV in the second, and that gain is counted. One that runs out of steps may have up to 50 meV left. The size correction (after Kumagai and Oba) uses a static permittivity of 11.3 to 13.6 by axis.", "The remaining notes are on the crystal's structure and ground state.", "The gap in r²SCAN is typically 20 to 30% too narrow, by our tests."], "caution": "Some of these results are doubtful; see the notes after them.", "structure": {"cell": {"a": 5.843, "b": 7.218, "c": 11.095, "beta": 116.92}, "sites": [["Sr", "4e", 0.0193, 0.0028, 0.3002], ["Sr", "4e", 0.2994, 0.6535, 0.571], ["Ge", "4e", 0.347, 0.217, 0.5821], ["O", "4e", 0.1437, 0.1693, 0.1379], ["O", "4e", 0.2653, 0.1709, 0.9253], ["O", "4e", 0.2754, 0.5176, 0.061], ["O", "4e", 0.3268, 0.7472, 0.3081]], "relaxed_in": "r²SCAN", "starting_structure": "a calculated one from the Materials Project"}, "values": {"host_band_gap_eV": 5.52, "stable_charges": [1, -1], "transition_levels": [{"charges": "+1/-1", "above_valence_band_eV": 4.13, "below_conduction_band_eV": 1.39}], "formation_energy_with_fermi_level_at_valence_band_top_eV": {"+1": -3.22, "0": 1.34, "-1": 5.04}, "formation_energy_with_fermi_level_in_mid_gap_eV": -0.46, "growth_for_these_energies": {"favours_the_defect": "most", "chemical_potentials_from_elements_at_0_K_eV": {"As": 0.0, "Ge": -1.36}, "in_equilibrium_with": ["elemental As", "solid SrO from the Materials Project", "solid Sr₃(AsO₄)₂ from the Materials Project"]}, "capture_of_a_carrier": {"charge_before": -1, "captures": "hole", "zero_phonon_line_eV": 3.7, "relaxation_energy_eV": 2.01, "mean_phonon_energy_meV": 38, "huang_rhys_factor": 52.3, "classical_barrier_to_nonradiative_capture_eV": 0.35, "emission_peak_if_radiative_eV": 1.69, "emission_width_at_300_K_eV": 0.82}}, "ground_state": {"method": "r²SCAN", "program": "our DFT code", "energy_above_hull_meV_per_atom": 0, "magnetic_order": "none"}, "notes_on_the_results": {"notes": ["Aligned by the mean electrostatic potential, HSE06's valence-band top lies 0.80 eV below r²SCAN's, and its conduction-band bottom 0.21 eV above r²SCAN's, whose gap is 4.51 eV with the supercell's settings. Unless it is said below, a deep level stays put while those edges move, so its depth changes by that edge's shift.", "The formation energies and levels are from single points in our DFT code with r²SCAN, at the same k-point, on the structures that VASP relaxed: the perfect cell's and the defect's at charges of +1, 0 and −1. The elements' energies are our DFT code's too, as the chemical potentials are. The structures, the spins, the orbitals that decide which states count, the changes in the larger supercell and the relaxation that follows a capture are VASP's. So are r²SCAN's own gap and band edges above, and the energy by which the perfect crystal traps a carrier, which therefore compares only roughly with the energies here.", "With r²SCAN, VASP also relaxed the states that are stable or nearly so in a larger supercell, of 252 atoms whose images lie 15.6 Å apart, and corrected them likewise. That changed their energies by +0.01 eV at +1, 0.00 eV at 0 and −0.02 eV at −1. The results include those changes, while the structures, the relaxation that follows a capture and any other state's energy are the first cell's. Counting from the valence-band top, the first cell alone gave (+1/−1) at 4.14 eV.", "The level (+1/−1) takes more than one electron at once (negative U), and there the charge 0 lies 0.43 eV higher.", "At a charge of +1, it has 4 O at 1.68 to 1.71 Å, where Ge had 4 O at 1.73 to 1.78 Å. At a charge of −1, it has 3 O at 1.79 to 1.86 Å, where Ge had 4 O at 1.73 to 1.78 Å (of which 1 O is now 2.31 Å away), and lies 0.3 Å off the site, and one O atom has moved 1.4 Å off its site.", "At a charge of −1 the defect can capture a hole from the valence-band top, which frees 3.70 eV. The atoms then move, by 4.7 amu^½ Å in mass-weighted distance, and give 2.01 eV to phonons, so the emission peaks at 1.69 eV. Of that relaxation, 0.36 eV is the correction for the cell's size, mostly for the ions' polarisation beyond it. The motion and its forces are only those within the cell. By the forces that set off that motion, the phonons' mean energy is 38 meV, and so the Huang–Rhys factor is 52. That makes the band 0.66 eV wide at half its height in the cold, and 0.82 eV at 300 K. The two states' parabolas cross 0.35 eV up, which is the classical barrier to capture without light. Any error in HSE06's gap passes into these energies. This capture is at the level (0/−1), 3.70 eV above the valence-band top and 1.82 eV below the conduction-band bottom. That isn't among the levels above, since the state at a charge of 0 misses being stable by 0.43 eV where it comes nearest. In that state, with one unpaired electron and 83% of the atoms' spin on two O and one As, it has 4 O at 1.77 to 1.88 Å, where Ge had 4 O at 1.73 to 1.78 Å, and one O atom has moved 0.7 Å off its site. Stiff modes rule the phonons' mean energy, so the Huang–Rhys factor is a lower bound. The hole is taken from its band's edge, though by this method it first traps itself in this crystal, by 1.14 eV, which would lower the zero-phonon line by as much. In our tests in GaN, this method's emission peaks were 0.15 to 0.9 eV too low.", "O₂ is taken as no richer than at 1000 K and 1 bar, and all else is at 0 K. With the Fermi level less than 3.22 eV above the valence-band top, or less than 0.48 eV below the conduction-band bottom, its energy is below zero, so it would form until it had pushed the Fermi level back.", "Only the nearest neighbours are listed, so longer bonds may be left out. HSE06 often makes so wide a gap too narrow, by a few tenths of an eV or, in the widest, by over 2 eV, so levels may lie further from one edge or both than is given, and one just inside the true gap may be missed. The edges' error also passes into the formation energies of charged states, and of those with a shallow or localised carrier.", "Another form of this crystal is 1 meV per atom lower, so this one may be unstable to a distortion that this supercell can't hold."]}, "run_times": {"this_property": ["Our DFT code, r²SCAN single point, 5 runs: from 16 s (28 atoms, 24 k-points) to 1.9 min (112 atoms, 1 k-point, spin-polarised) on 4 vCPUs, summing to 4.9 min.", "Our DFT code, HSE06 single point with band energies (28 atoms, 18 k-points, bands at 7 k-points): 3.9 min on 16 vCPUs (AMD EPYC).", "Our DFT code, r²SCAN single point with band energies (28 atoms, 48 k-points, bands at 4 k-points): 10 s on 16 vCPUs (AMD EPYC).", "Our DFT code, r²SCAN DFPT Γ-point phonons, permittivity and Born charges with their ground state (28 atoms, 24 k-points, further k-points of its own for the field's response): 3.1 min on 4 vCPUs (Intel Xeon 6975P-C).", "pydefect, finite-size charge corrections, 18 runs: 2 to 4 s each on 4 vCPUs, summing to 43 s.", "Its runs, timed or not, include those on the perfect crystal, and any on an element, but not those behind its hull of competing phases."]}}